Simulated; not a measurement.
{"formula": "C14H11BrO2S", "space_group": "P2_1", "property": "Bader charges", "method": {"name": "r²SCAN+rVV10, with Bader's analysis of the density", "program": "our DFT code", "known_error": "In our tests on over 100 crystals, our DFT code's and VASP's mean charges of an element differed by 0.01 e in the median, and by about 0.3 e at most, in perchlorates, where our DFT code's match a calculation with all the electrons."}, "notes": ["Sites are numbered by element in the order of the structure's list, and are given only where an element's atoms differ by 0.05 e or more.", "A Bader charge is not an oxidation state: in a salt it's usually smaller, and in an alloy it also counts how the atoms share the space.", "Our own script averages the atoms' charges, and gives any maximum of the density on a bond between two like atoms of a non-metal or metalloid to those atoms.", "The remaining notes are on the crystal's structure and ground state.", "In a crystal of molecules, the gap in r²SCAN+rVV10 was typically 35 to 45% narrower than by G₀W₀ in our tests."], "values": {"mean_charges_e": {"C": 0.09, "H": 0.07, "O": -1.18, "S": 0.36, "Br": -0.05}, "charges_of_unlike_sites_e": {"C1": -0.03, "C2": 0.54, "C3": -0.03, "C4": 0.04, "C5": 0.42, "C6": -0.08, "C7": -0.29, "C8": -0.02, "C9": 0.01, "C10": -0.04, "C11": -0.2, "C12": -0.04, "C13": -0.05, "C14": 1.01, "H1": 0.09, "H2": 0.05, "H3": 0.11, "H4": 0.06, "H5": 0.06, "H6": 0.13, "H7": 0.06, "H8": 0.07, "H9": 0.04, "H10": 0.07, "H11": 0.05}, "mean_basin_volumes_Å3": {"C": 10.3, "H": 6.2, "O": 15.3, "S": 22.5, "Br": 34.2}}, "structure": {"cell": {"a": 3.897, "b": 10.627, "c": 14.573, "beta": 91}, "sites": [["C", "2a", 0.0139, 0, 0.4287], ["C", "2a", 0.0858, 0.9129, 0.3594], ["C", "2a", 0.1185, 0.9756, 0.5181], ["C", "2a", 0.1639, 0.0416, 0.0036], ["C", "2a", 0.196, 0.5398, 0.7535], ["C", "2a", 0.2204, 0.0274, 0.9088], ["C", "2a", 0.264, 0.9366, 0.0515], ["C", "2a", 0.2735, 0.8041, 0.3807], ["C", "2a", 0.304, 0.8666, 0.5412], ["C", "2a", 0.3379, 0.8975, 0.7115], ["C", "2a", 0.3626, 0.9128, 0.8848], ["C", "2a", 0.3816, 0.7826, 0.4699], ["C", "2a", 0.4211, 0.8377, 0.6332], ["C", "2a", 0.4651, 0.8504, 0.7999], ["H", "2a", 0.0337, 0.6224, 0.7426], ["H", "2a", 0.0553, 0.0432, 0.571], ["H", "2a", 0.0573, 0.1251, 0.0344], ["H", "2a", 0.1277, 0.5852, 0.5868], ["H", "2a", 0.1634, 0.9766, 0.7112], ["H", "2a", 0.2446, 0.9197, 0.1243], ["H", "2a", 0.2588, 0.5312, 0.8262], ["H", "2a", 0.336, 0.7392, 0.326], ["H", "2a", 0.4321, 0.5479, 0.715], ["H", "2a", 0.4074, 0.2572, 0.3598], ["H", "2a", 0.4677, 0.1992, 0.5141], ["O", "2a", 0.0148, 0.4267, 0.729], ["O", "2a", 0.3539, 0.2549, 0.1936], ["S", "2a", 0.4286, 0.8237, 0.9827], ["Br", "2a", 0.1247, 0.1634, 0.8289]], "relaxed_in": "r²SCAN+rVV10", "starting_structure": "a measured one from the Crystallography Open Database"}, "ground_state": {"method": "r²SCAN+rVV10", "program": "our DFT code", "energy_above_hull_meV_per_atom": 246, "magnetic_order": "none"}, "run_times": {"this_property": ["Our DFT code, r²SCAN+rVV10 single point with Bader charges (58 atoms, 64 k-points): 64 s on 16 vCPUs (Intel Xeon)."]}}